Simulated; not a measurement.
{"formula": "Zn3In2Se6", "space_group": "R3", "property": "point defect", "of": {"defect": "Zn vacancy"}, "method": {"name": "HSE06 supercell at one k-point, with the atoms held where r²SCAN+rVV10 left them after a search in PBEsol, and corrected for its size", "program": "VASP 6.6.1, with our DFT code for the band gap and the permittivities, and pydefect 0.10.1 for the correction"}, "notes": ["Charges from +4 to −2 were calculated, in a supercell of 55 atoms whose images lie 10.4 Å apart. There, at one mean-value k-point, away from Γ, VASP relaxed 38 defect structures with PBEsol, and then, with r²SCAN+rVV10, the best at each charge that the defect held. A relaxation stops, often at its first step in the second functional, once it is predicted to gain under 4 meV more in the first or 8 meV in the second, and that gain is counted. One that runs out of steps may have up to 50 meV left. The size correction (after Kumagai and Oba) uses a static permittivity of 9.7 to 11.1 by axis.", "Only the nearest neighbours are listed, so longer bonds may be left out.", "The remaining notes are on the crystal's structure and ground state.", "The gap in r²SCAN+rVV10 is typically 20 to 30% too narrow, by our tests."], "caution": "Some of these results are doubtful; see the notes after them.", "values": {"host_band_gap_eV": 1.88, "stable_charges": [2, 0, -1, -2], "further_charges_may_be_stable": true, "transition_levels": [{"charges": "+2/0", "above_valence_band_eV": 0.02, "below_conduction_band_eV": 1.86}, {"charges": "0/-1", "above_valence_band_eV": 1.03, "below_conduction_band_eV": 0.85}, {"charges": "-1/-2", "above_valence_band_eV": 1.36, "below_conduction_band_eV": 0.53}]}, "structure": {"cell": {"a": 6.956, "c": 19.848}, "sites": [["Zn", "9b", 0.0016, 0.3139, 0], ["In", "3a", 0, 0, 0.1632], ["In", "3a", 0, 0, 0.4964], ["Se", "3a", 0, 0, 0.2957], ["Se", "3a", 0, 0, 0.6279], ["Se", "3a", 0, 0, 0.9503], ["Se", "9b", 0.0363, 0.3699, 0.456]], "relaxed_in": "r²SCAN+rVV10", "starting_structure": "a calculated one, made by putting other elements into a structure from the Materials Project or the Crystallography Open Database and relaxing it with the learned potential PET-OMat"}, "ground_state": {"method": "r²SCAN+rVV10", "program": "our DFT code", "energy_above_hull_meV_per_atom": 19, "magnetic_order": "none"}, "notes_on_the_results": {"notes": ["VASP then ran HSE06 on four of the defect's structures and on the perfect cell, with the atoms held. Those are the states that were stable in r²SCAN or might become so, and the hybrid hasn't tested any other charge. The valence-band top is the perfect cell's highest level, moved by r²SCAN's step from its k-point to the true top, and the gap of 1.9 eV is HSE06's by our DFT code.", "As the Fermi level rises through the gap, the defect's charge goes from +2 to 0, then −1, then −2. (+2/0) lies 0.02 eV above the valence-band top and 1.86 eV below the conduction-band bottom. It takes more than one electron at once, and there the charge +1 lies at most 0.02 eV higher (which is what a free hole adds to the charge of 0), so the size of any negative U isn't known. (0/−1) lies 1.03 eV above the valence-band top and 0.85 eV below the conduction-band bottom. (−1/−2) lies 1.36 eV above the valence-band top and 0.53 eV below the conduction-band bottom.", "Counting from the valence-band top, the study from r²SCAN+rVV10's energies, in the same gap, has (0/−1) at 0.82 eV; (−1/−2) at 1.30 eV.", "At a charge of −2, its 4 nearest Se (at first 2.39 to 2.52 Å away) move about 0.1 Å inwards. At a charge of −1, with one unpaired electron and 90% of the atoms' spin on two Se, its 4 nearest Se (at first 2.39 to 2.52 Å away) move by up to 0.4 Å inwards. At a charge of 0, one Se atom nearby moves 1.0 Å towards the site, and then has 1 Se at 2.44 Å and 2 Zn at 2.50 to 2.54 Å, while one other Se atom moves 0.8 Å towards the site. At a charge of +2, one Se atom nearby moves 1.9 Å towards the site, and then has 2 Se at 2.40 Å.", "At a charge of 0 or above, the vacancy's holes can bond the anions around it in many ways. So further starting structures brought those anions together, or moved one towards the empty site. The most promising new structures, if any, were also relaxed in r²SCAN+rVV10, and count where it finds them clearly lower. A still lower one isn't ruled out. That near the valence-band top, and at so high a charge, (+2/0) may not lie in the gap at all, given the error of the correction for the cell's size."], "on_the_method": {"known_error": "This sort of defect wasn't checked systematically, but donors' levels deeper than 0.1 eV were 0.3 eV from measured ones on average, and anion vacancies' 0.5 eV."}}, "run_times": {"this_property": ["Our DFT code, r²SCAN single point, 2 runs (11 atoms): 11 s (50 k-points) and 24 s (162 k-points) on 4 vCPUs (AMD EPYC).", "Our DFT code, r²SCAN single point with band energies, 4 runs (11 atoms): from 11 s (50 k-points, bands at 3 k-points) to 28 s (81 k-points, bands at 4 k-points) on 4 vCPUs, summing to 77 s.", "Our DFT code, HSE06 single point (11 atoms, 4×4×4 k-mesh): 53 s on 16 vCPUs (AMD EPYC).", "Our DFT code, r²SCAN DFPT Γ-point phonons, permittivity and Born charges with their ground state (11 atoms, 98 k-points, further k-points of its own for the field's response): 72 s on 16 vCPUs (AMD EPYC).", "pydefect, finite-size charge corrections, 35 runs: 2 to 5 s each on 4 vCPUs, summing to 89 s.", "Its runs, timed or not, include those on the perfect crystal, and the semilocal search for the defect's structures."]}}